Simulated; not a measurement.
{"formula": "La6Zn7", "space_group": "R-3m", "property": "electric field gradients and quadrupole couplings", "method": {"name": "r²SCAN", "program": "dft", "known_error": "In our tests on 74 crystals, 83 quadrupole couplings of various elements lay typically 10% from the measured ones, and within 25% four times in five, though small ones can be far off."}, "notes": ["The gradients are for atoms at rest. Vzz is the tensor's principal value of largest size. A coupling is the size of eQVzz/h, for the isotope's tabulated quadrupole moment Q (Stone, IAEA, INDC(NDS)-0833, 2021). A site's number counts its element's sites in the structure's order."], "caution": "Some of these results are doubtful; see the notes after them.", "structure": {"cell": {"a": 5.826, "c": 31.828}, "sites": [["La", "6c", 0, 0, 0.1716], ["La", "6c", 0, 0, 0.3439], ["La", "6c", 0, 0, 0.4436], ["Zn", "3a", 0, 0, 0], ["Zn", "18h", 0.1547, 0.8453, 0.9296]], "relaxed_in": "r²SCAN", "starting_structure": "a calculated one from the Alexandria database"}, "values": {"sites": {"La1": {"Vzz_1e21_V_per_m2": -19.9, "asymmetry": 0.0, "Vzz_axis": "along c", "isotope": "139La", "quadrupole_coupling_size_MHz": 99.1, "highest_NQR_line_MHz": 21.2}, "La2": {"Vzz_1e21_V_per_m2": 4.05, "asymmetry": 0.0, "Vzz_axis": "along c (towards a neighbouring La)", "isotope": "139La", "quadrupole_coupling_size_MHz": 20.2, "highest_NQR_line_MHz": 4.33}, "La3": {"Vzz_1e21_V_per_m2": 15.0, "asymmetry": 0.0, "Vzz_axis": "along c (towards a neighbouring La)", "isotope": "139La", "quadrupole_coupling_size_MHz": 74.9, "highest_NQR_line_MHz": 16.1}, "Zn1": {"Vzz_1e21_V_per_m2": 1.25, "asymmetry": 0.0, "isotope": "67Zn", "quadrupole_coupling_size_MHz": 3.69, "highest_NQR_line_MHz": 1.11}, "Zn2": {"Vzz_1e21_V_per_m2": 2.21, "asymmetry": 0.23, "isotope": "67Zn", "quadrupole_coupling_size_MHz": 6.52, "highest_NQR_line_MHz": 1.94}}}, "ground_state": {"method": "r²SCAN", "program": "dft", "energy_above_hull_meV_per_atom": 95, "magnetic_order": "none"}, "notes_on_the_results": {"notes": ["At Zn1 and Zn2, a coarser mesh of k-points may change the gradient by up to a quarter, or by 0.04 × 10²¹ V/m² where it is small."]}, "run_times": {"this_property": ["r²SCAN single point with electric field gradients (13 atoms, 722 k-points): 20 s on 16 vCPUs (AMD EPYC).", "r²SCAN single point with electric field gradients (13 atoms, 338 k-points): 17 s on 4 vCPUs (AMD EPYC).", "Together these used 6.5 vCPU-minutes."]}}